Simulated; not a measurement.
{"formula": "ZnInAlSe4", "space_group": "I-4", "property": "refractive index and optical absorption", "method": {"name": "r²SCAN+rVV10 by independent particles, moved to HSE06's gap, without excitons, local fields, phonons or spin–orbit coupling", "program": "dft", "known_error": "In our tests on 54 crystals with direct gaps over 1.2 eV, it missed the refractive index measured below the gap by 3% on average, while Abbe numbers were about a quarter too high, and absorption near the edge was often only half the measured."}, "notes": ["The onsets share the error of HSE06's gap. In our tests on 150 semiconductors to which it gave 1 to 4 eV, HSE06 missed the measured gap by 0.3 eV on average, and was up to about 1 eV too narrow in ionic ones.", "The remaining notes are on the crystal's structure and ground state.", "The gap in r²SCAN+rVV10 is typically 20 to 30% too narrow, by our tests."], "caution": "Some of these results are doubtful; see the notes after them.", "values": {"refractive_index_at_long_wavelengths": 2.5, "electronic_permittivity": 6.25, "refractive_index_at_589_nm": 2.69, "refractive_index_at_589_nm_by_polarisation": {"across c": 2.7, "along c": 2.68}, "birefringence_at_long_wavelengths": 0.0, "birefringence_at_589_nm": 0.013, "abbe_number": null, "onset_of_direct_absorption_at_1_per_μm_eV": 2.41, "onset_above_band_gap_eV": 0.06, "onset_of_direct_absorption_at_10_per_μm_eV": 3.39, "direct_absorption_at_589_nm_per_μm": 0, "efficiency_of_an_ideal_solar_cell_0.5_μm_thick_by_direct_absorption_percent": 13.6}, "structure": {"cell": {"a": 5.599, "c": 11.249}, "sites": [["Zn", "2a", 0, 0, 0], ["In", "2c", 0, 0.5, 0.25], ["Al", "2d", 0, 0.5, 0.75], ["Se", "8g", 0.2208, 0.2523, 0.6148]], "relaxed_in": "r²SCAN+rVV10", "starting_structure": "a calculated one from the Alexandria database"}, "ground_state": {"method": "r²SCAN+rVV10", "program": "dft", "energy_above_hull_meV_per_atom": 1, "magnetic_order": "none"}, "notes_on_the_results": {"notes": ["Every transition is moved up by 0.48 eV, which makes the least direct gap 2.35 eV, as in HSE06. That is also its band gap.", "The transition across r²SCAN+rVV10's least direct gap, at Γ, is allowed: its Kane energy 2|p|²/m is 4.96 eV, as a mean over polarisations (7.4 across c and 0.00 along c). That is summed over the 2 transitions within about 0.03 eV of the lowest.", "Some polarisation reaches 1 per μm at 2.38 eV, and at 2.54 eV all of them do, a spread of 0.16 eV. By axis, it is first reached at 2.38 eV across c and 2.54 eV along c.", "Up to 9 eV, the mean ε₂, smoothed by 0.1 eV, has a peak of 12 at 6.2 eV.", "The mean index rises by 0.2054 from 656 to 486 nm, for an Abbe number of 8.2, which doesn't count, since the crystal absorbs at or near those wavelengths.", "Sunlight (AM1.5G) offers 8.2 mA/cm² above the band gap of 2.35 eV, of which a film 500 nm thick on a mirror, with no reflection at its front, absorbs 7.2. With only the radiative loss of a perfect absorber with that gap, a film's efficiency would be 13.6%.", "Spin–orbit coupling, which is left out, narrows the least direct gap by 0.13 eV, and may move the onsets by as much."]}, "run_times": {"this_property": ["HSE06 single point (7 atoms, 4×4×4 k-mesh): 12 s on 16 vCPUs (AMD EPYC).", "r²SCAN+rVV10 single point with independent-particle optics (7 atoms, 5×5×5 k-mesh, 79 bands, k·p interpolation between the k-points): 29 s on 4 vCPUs (Intel Xeon).", "r²SCAN+rVV10 single point with independent-particle optics (7 atoms, 5×5×5 k-mesh, 1 k-point for the optics, 13 empty bands): 23 s on 4 vCPUs (Intel Xeon).", "Together these used 6.7 vCPU-minutes."]}}